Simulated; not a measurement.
{"formula": "HfTiCuZn", "space_group": "F-43m", "property": "plasma frequency and Fermi velocity", "method": {"name": "r²SCAN", "program": "The DFT code and BoltzTraP2 26.3.1", "known_error": "In our tests on 28 metals, its plasma frequencies missed the measured ones by 13% in the median and were mostly too high, most of all in the magnets Fe and FeSn, at 1.7 and 2.6 times the measured."}, "notes": ["BoltzTraP2 interpolated the bands from 990 irreducible k-points. The sums over the Fermi surface are at 300 K, without spin–orbit coupling, averaged over magnetic domains. The plasma frequency is Drude's, unscreened. All electrons are taken to have one mean free path λ, which isn't calculated. Correlations that make electrons heavier are left out.", "These are the figures of the magnetic order that is given, and can change much with that order.", "The remaining notes are on the crystal's structure and ground state.", "r²SCAN can give a metal moments that are too large, or that the real one lacks, and can choose the wrong order."], "caution": "The crystal's structure or ground state is in some doubt; see the notes after the results.", "values": {"plasma_frequency_eV": 3.16, "rms_fermi_velocity_1e5_m_per_s": 2.94, "resistivity_times_mean_free_path_1e-16_ohm_m2": 15.9}, "structure": {"cell": {"a": 6.375}, "sites": [["Hf", "4a", 0, 0, 0], ["Ti", "4b", 0.5, 0.5, 0.5], ["Cu", "4c", 0.25, 0.25, 0.25], ["Zn", "4d", 0.75, 0.75, 0.75]], "relaxed_in": "r²SCAN", "starting_structure": "a calculated one from the Alexandria database"}, "ground_state": {"method": "r²SCAN", "program": "dft", "energy_above_hull_meV_per_atom": 71, "magnetic_order": "antiferromagnetic"}, "notes_on_the_results": {"notes": ["On their own k-mesh, these sums have 0.71 states per eV and atom at the Fermi level.", "The remaining notes are on the crystal's structure and ground state.", "In its magnetic order, a distortion strains the crystal by up to 0.5%, which is averaged out in the structure that is given."]}, "run_times": {"this_property": ["r²SCAN single point with band energies, 8 runs (8 atoms, 1,728 k-points, spin-polarised): from 41 s (bands at 366 k-points) to 2.7 min (bands at 320 k-points) on 16 vCPUs, summing to 12 min.", "BoltzTraP2, band interpolation and Boltzmann transport, 4 runs (8 atoms): from 5 s (12 bands, 63 irreducible k-points) to 14 s (12 bands, 990 irreducible k-points) on 4 vCPUs (AMD EPYC), summing to 31 s.", "Together these used 3.3 vCPU-hours."]}}